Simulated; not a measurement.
{"formula": "Y8AuSe4S3", "space_group": "R-3m", "property": "orbital make-up of the electronic states", "method": {"name": "r²SCAN, with Löwdin's projections of the states", "program": "our DFT code", "known_error": "In our tests on 61 crystals, our DFT code and VASP agreed within 0.05 eV on a centre and 1 point on a share nine times in ten, but another choice of orbitals often changes a share by 10 to 60% of itself, and typically moves a centre by 0.1 eV, or by 0.3 for an early metal's d and 0.7 for a metal's p."}, "notes": ["Our DFT code projects the states on free atoms' orbitals, made orthogonal by Löwdin's method, and our own script averages over energy, so counts and shares are approximate.", "A shell's centre is the mean energy of the middle 80% of its filled states, over all its element's atoms, and its marks are the means around their 10% and 90% points. Its count includes its share of the bonds, so a formally empty shell has one too.", "Energies are from the Fermi level, and states are counted down to −12 eV, or −17 for Y 4d, Se 4p and S 3p. A shell may have gaps between its marks, so its centre is a mean and needn't be a level. Weight in a distant band can pull a mark far out, and the centre too.", "Densities of states are of both spins, and are converged to about 5%, except beside narrow peaks and in dips. Those at the Fermi level are averaged over about 0.1 eV, so beside a steep edge they take in its tail.", "The rest of the states lies in shells that aren't named, such as most elements' outer s, or in no orbital, as between the atoms. Most metals' empty p shells aren't projected on, so their neighbours' counts and shares take in part of that weight.", "The d shell of Y is wide enough to take in part of the neighbours' states, so its weight in the filled states and at the Fermi level can be too high.", "These states are calculated without spin–orbit coupling, which would split Au 5d and Se 4p."], "structure": {"cell": {"a": 8.045, "c": 19.926}, "sites": [["Y", "6c", 0, 0, 0.2571], ["Y", "18h", 0.1654, 0.8346, 0.5881], ["Au", "3a", 0, 0, 0], ["Se", "3b", 0, 0, 0.5], ["Se", "9d", 0.5, 0, 0.5], ["S", "9e", 0.5, 0, 0]], "relaxed_in": "r²SCAN", "starting_structure": "a calculated one from the Alexandria database"}, "values": {"filled_shells": {"Y 4d": {"electrons_per_atom": 2.2, "centre_eV": null, "lower_mark_eV": null, "upper_mark_eV": -0.4}, "Au 5d": {"electrons_per_atom": 9.4, "centre_eV": -5.55, "lower_mark_eV": -5.9, "upper_mark_eV": -4.8}, "Se 4p": {"electrons_per_atom": 4.6, "centre_eV": -4.92, "lower_mark_eV": -6.2, "upper_mark_eV": -4.0}, "S 3p": {"electrons_per_atom": 4.6, "centre_eV": -5.46, "lower_mark_eV": -6.4, "upper_mark_eV": -4.5}}, "states_at_the_fermi_level_per_eV_per_atom": 0.55, "mean_states_per_eV_per_atom_in_ranges_from_the_fermi_level": {"−1.5 to 0 eV": 0.37, "−0.3 to 0 eV": 0.36, "0 to 0.3 eV": 0.48, "0 to 1.5 eV": 0.54}, "shares_at_the_fermi_level_percent": {"Y 4d": 80, "Se 4p": 5, "S 3p": 2, "Au 5d": 1, "the rest": 12}, "states_at_the_fermi_level_per_eV_per_atom_of_its_element": {"Y 4d": 0.88, "Au 5d": 0.095, "Se 4p": 0.11, "S 3p": 0.061}}, "ground_state": {"method": "r²SCAN", "program": "our DFT code", "energy_above_hull_meV_per_atom": 14, "magnetic_order": "none"}, "notes_on_the_results": {"notes": ["Part of Y 4d lies far down, among the s bands, which pull its lower mark down to −10.0 eV, and can pull its centre too, which comes out at −3.48 eV, so neither is given as a value.", "Within 1.5 eV of the Fermi level the density of states, per eV and atom and averaged over about 0.1 eV, is highest (0.80) at +1.40 eV. Within 1.5 eV of the Fermi level it is lowest (0.027) at the lower end of that range."]}, "run_times": {"this_property": ["Our DFT code, r²SCAN single point with density of states (16 atoms, 6×6×6 k-mesh, 10×10×10 k-mesh for the density of states): 38 s on 16 vCPUs (AMD EPYC)."]}}